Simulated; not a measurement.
{"material": "amorphous Ti₆₂Nb₂₄Lu₁₄ oxide", "nominal_atomic_percent": {"Lu": 4.59, "Nb": 7.87, "O": 67.21, "Ti": 20.33}, "how_its_cells_were_made": "The learned potential PET-MAD-S 1.6 cooled 6 melts of about 99 atoms (starting temperature 3100 to 3900 K) at 67 to 85 K/ps, with its pressure corrected to DFT's, to 45% of their starting temperature, and then to 300 K in a few ps. VASP, in r²SCAN+rVV10 without spin, then relaxed each glass's atoms and volume at 0 K. Springs kept the hot anions from pairing. So fast a quench leaves more disorder than a real glass has, and the composition may really crystallise or unmix.", "cell": "Number 1 of 5. One cell's values scatter about the glass's.", "atoms_in_the_cell": {"Lu": 4, "Nb": 8, "O": 66, "Ti": 20}, "structure": {"method": "A learned potential's quench, last relaxed in r²SCAN+rVV10 by our DFT code.", "cubic_cell_side_angstrom": 10.86, "positions_angstrom": {"Lu": [[8.81, 2.03, 0.82], [6.02, 4.91, 4.19], [7.47, 9.66, 7.87], [0.58, 4.46, 9.71]], "Nb": [[4.51, 8.93, 9.57], [9.41, 7.57, 1.93], [1.51, 6.17, 2.44], [0.09, 10.3, 6.45], [6.11, 1.47, 5.86], [1.72, 7.65, 8.03], [2.64, 2.97, 4.07], [8.04, 4.13, 9.02]], "O": [[3.13, 7.0, 1.57], [6.48, 10.17, 9.95], [7.57, 0.95, 7.08], [4.29, 10.71, 8.84], [1.1, 2.28, 3.24], [0.71, 10.42, 4.65], [9.29, 9.39, 6.36], [6.16, 5.67, 2.23], [10.47, 6.05, 2.37], [10.08, 1.28, 5.81], [2.68, 9.53, 2.72], [3.1, 7.45, 9.71], [6.13, 3.41, 8.89], [4.39, 1.56, 0.91], [8.68, 8.48, 9.41], [6.97, 5.96, 9.54], [10.8, 2.7, 0.07], [9.24, 3.61, 7.29], [10.01, 3.98, 4.73], [0.91, 2.59, 8.43], [5.71, 10.0, 6.5], [2.18, 4.61, 3.04], [9.45, 8.24, 3.66], [2.68, 4.78, 9.42], [5.93, 3.15, 2.6], [4.63, 4.69, 0.04], [8.75, 2.24, 9.27], [2.04, 0.33, 7.13], [3.5, 2.2, 9.16], [7.06, 8.69, 4.34], [7.22, 7.86, 6.64], [6.52, 3.21, 5.55], [1.74, 0.65, 10.49], [3.58, 9.46, 5.29], [3.56, 3.73, 7.27], [5.63, 8.1, 0.43], [0.66, 6.37, 8.62], [7.59, 5.22, 7.3], [7.63, 3.74, 0.28], [6.29, 0.82, 4.19], [5.34, 10.18, 2.19], [1.53, 7.41, 3.86], [0.66, 9.06, 9.0], [7.04, 0.94, 1.36], [10.76, 8.3, 0.83], [3.96, 4.41, 4.79], [1.42, 5.54, 0.54], [4.76, 5.64, 8.08], [1.84, 2.71, 5.73], [6.07, 8.08, 8.76], [9.87, 0.13, 10.71], [8.16, 9.02, 1.09], [4.31, 1.36, 6.52], [7.9, 5.96, 4.72], [4.72, 7.9, 3.59], [9.21, 1.99, 2.9], [3.56, 8.69, 7.79], [5.33, 6.5, 5.82], [2.42, 6.43, 6.63], [1.14, 8.7, 6.41], [10.26, 0.38, 8.14], [8.2, 6.54, 0.89], [9.84, 6.63, 6.11], [3.72, 9.76, 0.21], [9.42, 5.06, 9.68], [3.87, 1.71, 3.59]], "Ti": [[6.11, 4.31, 1.16], [4.41, 3.85, 9.02], [9.06, 5.05, 5.87], [9.2, 1.79, 7.45], [3.15, 5.91, 10.76], [5.41, 1.29, 2.49], [3.54, 0.75, 10.42], [6.69, 10.08, 0.88], [0.25, 1.33, 9.83], [3.81, 10.37, 6.89], [2.44, 2.19, 7.43], [6.35, 6.48, 7.69], [8.6, 7.77, 5.25], [10.36, 2.29, 4.15], [7.3, 7.51, 10.49], [5.6, 8.43, 5.21], [4.15, 8.64, 2.09], [10.17, 9.24, 10.2], [2.0, 9.12, 4.34], [3.81, 5.4, 6.41]]}}, "density": {"method": "The volume that VASP's r²SCAN+rVV10 gave after the learned potential's quench.", "known_error": "It was 4% from the measured density (root mean square) in 45 oxide glasses and dense films.", "g_per_cm3": 4.48}, "thermal_conductivity": {"method": "Calculated by the harmonic theory of Allen and Feldman, in r²SCAN+rVV10 without spin, by our plane-wave PAW DFT code. That relaxed the cell's atoms again at its volume, to 0.003 eV/Å, and found its force constants by perturbation theory, at 500 eV and Γ. They were interpolated to 4×4×4 wavevectors, with the long-ranged forces of the Born charges. A mode's diffusivity sums its couplings to the others by the heat flux, and we gave that sum's delta function a Gaussian's standard deviation of 1.2 meV, which is four spacings of the lower half of the modes. The modes have Bose–Einstein statistics, and the structure is frozen at every temperature. Anharmonicity, the long free paths of sound waves, any electrons' heat and a film's interfaces are left out.", "known_error": "It usually reads low, and it failed its check on films. For about 55 bulk oxide glasses at room temperature, it gave a median 0.8 of the measured value, and 0.65 to 1.1 for eight in ten. About a quarter of those were measured as diffusivities, which we multiplied by our own heat capacities. For 19 oxide and nitride films the median was 0.8 too, but that range was 0.5 to 1.6, and it predicted the changes between one laboratory's films no better than assuming none. In–Zn and In–Ga–Zn oxides read 0.45 to 0.75, and no oxide of Hf or Zr could be checked. Other temperatures are nearly unchecked, and the cold values can be much lower still, as Si₃N₄'s was at 100 K.", "at_300_k_w_per_m_k": 0.825, "along_x_y_and_z_at_300_k_w_per_m_k": [0.82, 0.846, 0.809], "by_temperature_w_per_m_k": {"100 K": 0.399, "150 K": 0.558, "200 K": 0.675, "250 K": 0.761, "300 K": 0.825, "400 K": 0.908, "500 K": 0.957, "600 K": 0.986}}, "dielectric_response": {"method": "Perturbation theory in r²SCAN+rVV10 by our DFT code, on a shifted 2×2×2 mesh, with the ions' part from the harmonic modes at Γ. One soft mode can dominate that part in a cell.", "known_error": "These weren't themselves checked against measurements. In 356 oxide cells both constants were a median 2% above those of a method in VASP, whose static constant erred by about 25% against measured oxides. That one was 1.6 to 1.8 times too high for five of nine films with much La or Zr, and only 0.4 to 0.6 of the four highest measured constants, those of Nb₂O₅, SrTa₂O₆, LaLuO₃ and a bismuth borate.", "electronic_dielectric_constant": 4.71, "static_dielectric_constant": 21.3, "mean_born_charges_e": {"Lu": 4.15, "Nb": 6.06, "O": -2.5, "Ti": 5.0}}, "notes_on_the_results": {"remarks": ["One melt gave no relaxation. The relaxation stalled."]}, "run_times": ["r²SCAN+rVV10 relaxation, perturbation theory with a field and Allen–Feldman sums in our DFT code (98 atoms): 520 s on 16 vCPUs (AMD EPYC)."]}